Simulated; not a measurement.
{"formula": "TaSe2", "space_group": "R3m", "property": "altermagnetism and spin splitting", "method": {"name": "r²SCAN+rVV10", "program": "dft", "known_error": "Its classing of a given order agreed with a second analysis for all 137 antiferromagnets in our tests, so it is as sure as the calculated order and structure."}, "notes": ["These values belong to the calculated collinear order, which may well not be the real one, and another order would have others.", "The values leave out spin–orbit coupling.", "The remaining notes are on the crystal's structure and ground state.", "The ground state's two gaps alone don't show whether spin–orbit coupling has inverted the bands.", "The magnetic orders were compared without spin–orbit coupling, which is strong on Ta, and can change which is lowest.", "r²SCAN+rVV10 can choose the wrong magnetic order, or give one to a crystal that really has none."], "caution": "The crystal's structure or ground state is in some doubt; see the notes after the results.", "values": {"is_altermagnet": false, "largest_spin_moment_within_a_sphere_μB": 0.4}, "structure": {"cell": {"a": 3.452, "c": 19.481}, "sites": [["Ta", "3a", 0, 0, 0], ["Se", "3a", 0, 0, 0.2479], ["Se", "3a", 0, 0, 0.419]], "relaxed_in": "r²SCAN+rVV10", "starting_structure": "a calculated one from the Materials Project"}, "ground_state": {"method": "r²SCAN+rVV10", "program": "dft", "energy_above_hull_meV_per_atom": 0, "magnetic_order": "antiferromagnetic"}, "notes_on_the_results": {"notes": ["In the calculated order, spins are parallel out to 3.45 Å, and opposed in all of the Ta–Ta pairs at 5.98 Å and in none at 6.79 Å. The real crystal's pattern can be another.", "It isn't an altermagnet, since a translation takes one spin's atoms to the other's, which makes the two spins' bands the same at every k-point. None of the orders that were searched is one.", "The remaining notes are on the crystal's structure and ground state.", "In its magnetic order, a distortion shifts atoms by up to 0.01 Å, which is averaged out in the structure that is given.", "Calculated moments can open a gap as narrow as this crystal's in one that is really a metal, as r²SCAN's do in TaSe₂, though a real gap may also be wider."]}}